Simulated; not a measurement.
{"formula": "Pu2Br3F", "space_group": "C2/m", "property": "magnetic ground state among collinear orders", "method": {"name": "r²SCAN+rVV10", "program": "dft", "known_error": "On compounds of Ce, Yb and the actinides in our tests, it told rightly whether a magnet has a net moment or is an antiferromagnet in 29 of 41, and gave moments to 30 of 43 that have no magnetic order."}, "notes": ["The moments are spins alone, and a site's is that within a sphere whose radius is about 0.4 of its atom's shortest bond.", "A label such as Pu1 counts that element's sites, in the structure's order.", "The values with spin–orbit coupling rest on a further run, with no atom moved and the spins started along c. All the others leave it out. A small change in an actinide's spin doesn't show that the coupling matters little.", "The polarisation is averaged over about 0.1 eV.", "A partly filled 5f shell has several states in r²SCAN, and a calculation can end in one that is up to 0.1 eV per atom above the lowest, with another gap and another ranking of the magnetic orders. In our tests, r²SCAN's volumes for metals with moments on plutonium ran from 6% too small to 10% too large.", "The moments on plutonium are the spins alone, without the orbital moment, which opposes the spin and is usually as large or larger. The real moments on plutonium, and their order, may be quite different, and in many such metals they vanish. With five 5f electrons plutonium's real moment is about 1 μB at most, and with six it is zero, so a larger spin here doesn't mean a larger real moment.", "Without a U, r²SCAN+rVV10 can turn an insulating oxide or halide with moments into a metal.", "r²SCAN+rVV10 can give a metal moments that are too large, or that the real one lacks, and can choose the wrong order."], "caution": "Some of these results are doubtful; see the notes after them.", "structure": {"cell": {"a": 17.098, "b": 4.036, "c": 12.321, "beta": 124.49}, "sites": [["Pu", "4i", 0.1486, 0, 0.0249], ["Pu", "4i", 0.2751, 0, 0.6362], ["Br", "4i", 0.0633, 0, 0.1879], ["Br", "4i", 0.3596, 0, 0.1623], ["Br", "4i", 0.3804, 0, 0.5045], ["F", "4i", 0.3073, 0, 0.8526]], "relaxed_in": "r²SCAN+rVV10", "starting_structure": "a calculated one from the Alexandria database"}, "values": {"magnetic_order": "ferromagnetic", "kind_of_order_is_decided_in_this_method": true, "net_moment_μB_per_formula_unit": 12.0, "magnetisation_T": 0.8, "site_moments_μB": {"Pu1": 4.88, "Pu2": 4.88}, "spin_polarisation_at_fermi_level_percent": 100, "whole_band_gap_of_the_insulating_spin_eV": 4.93, "with_spin_orbit": {"sizes_of_spin_moments_μB": {"Pu": 4.7}, "net_spin_moment_μB_per_formula_unit": 11.73}, "without_it_on_the_same_k_points": {"sizes_of_spin_moments_μB": {"Pu": 4.88}, "net_spin_moment_μB_per_formula_unit": 12.0}, "list_of_orders": [{"order": "parallel spins", "energy_meV_per_magnetic_atom": 0}, {"order": "spins opposed in none of the Pu2–Pu2 pairs at 3.58 Å, none of the Pu1–Pu2 pairs at 4.13 Å, none of the Pu1–Pu1 pairs at 4.35 Å, all at 4.76 Å and all of the Pu1–Pu2 pairs at 5.76 Å", "energy_meV_per_magnetic_atom": 8.6}, {"order": "spins opposed in none of the Pu2–Pu2 pairs at 3.58 Å, none of the Pu1–Pu2 pairs at 4.13 Å, half of the Pu1–Pu1 pairs at 4.35 Å, half at 4.76 Å and half of the Pu1–Pu2 pairs at 5.76 Å", "energy_meV_per_magnetic_atom": 12.2}, {"order": "spins opposed in all of the Pu2–Pu2 pairs at 3.58 Å, none of the Pu1–Pu2 pairs at 4.13 Å, none of the Pu1–Pu1 pairs at 4.35 Å, none at 4.76 Å and none of the Pu1–Pu2 pairs at 5.76 Å", "energy_meV_per_magnetic_atom": 119}]}, "ground_state": {"method": "r²SCAN+rVV10", "program": "dft", "energy_above_hull_meV_per_atom": 72}, "notes_on_the_results": {"notes": ["By their coarse meshes of k-points, the list's energies can be several meV off.", "This is the lowest state found from 25 collinear starts. The list's distances and energies, per Pu, are from rougher runs with fewer k-points, on the structure relaxed from parallel spins. With the full k-points, and relaxed only where that promised a gain, the best other state lies 9.0 meV per Pu higher. The list leaves out further states, from +15.5 up.", "It is a half-metal, with its gap in the minority spin. DFT can miss strong correlation in the 5f bands of plutonium, so the real states at the Fermi level may be quite different."]}}